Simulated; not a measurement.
{"formula": "YP3O9", "space_group": "P2_1/m", "property": "surface energy and band edges", "of": {"face": "(1 0 0)", "termination": "O, with 5 O at 0.97 Å beneath it as cut"}, "method": {"name": "r²SCAN on a slab, with HSE06 for the band edges that are marked so", "program": "dft", "known_error": "In our tests on ten faces, ionisation energies were on average 0.4 eV off in HSE06 and 0.8 in r²SCAN, and up to 1.1 and 1.7 too low (MgO), and seven faces' affinities 0.3 and 0.4 eV off on average, and up to 0.9 and 1.2; the surface energy is untested."}, "notes": ["The band edges are the crystal's own, and leave out the face's states in the gap.", "The cut parts a slightly buckled plane of atoms, and a face that ends in the whole plane can have very different values.", "The cut breaks 3.7 Y–O (2.25 to 2.26 Å) bonds per nm², for the two new faces together.", "The slab is bare and stoichiometric. A learned potential (PET-OMat) chose its cut and starting positions, from which r²SCAN relaxed it, with its middle held. A reconstruction may have been missed.", "The remaining notes are on the crystal's structure and ground state.", "The gap in r²SCAN is typically 20 to 30% too narrow, by our tests."], "caution": "Some of these results are doubtful; see the notes after them.", "values": {"surface_energy_J_per_m2": 0.45, "ionisation_energy_eV": 8.55, "electron_affinity_eV": 1.92, "ionisation_energy_hse06_eV": 9.43, "electron_affinity_hse06_eV": 1.63, "gap_at_face_eV": 5.69, "filled_surface_states_above_valence_top_eV": 0.94, "tensile_surface_stress_averaged_over_directions_N_per_m": 0.5, "outer_atoms_move_out_from_slab_middle_A": {"O": -0.1}}, "structure": {"cell": {"a": 7.008, "b": 9.714, "c": 11.047, "beta": 91.86}, "sites": [["Y", "2e", 0.1731, 0.25, 0.4633], ["Y", "2e", 0.3117, 0.25, 0.9815], ["P", "2e", 0.6851, 0.25, 0.3727], ["P", "2e", 0.8224, 0.25, 0.8949], ["P", "4f", 0.2663, 0.0102, 0.2326], ["P", "4f", 0.3271, 0.0339, 0.716], ["O", "2e", 0.4904, 0.25, 0.4228], ["O", "2e", 0.626, 0.25, 0.9424], ["O", "2e", 0.8524, 0.25, 0.4595], ["O", "2e", 0.989, 0.25, 0.9816], ["O", "4f", 0.1492, 0.0864, 0.32], ["O", "4f", 0.151, 0.6251, 0.1974], ["O", "4f", 0.2292, 0.0911, 0.6057], ["O", "4f", 0.2804, 0.0902, 0.8363], ["O", "4f", 0.2959, 0.6279, 0.723], ["O", "4f", 0.3279, 0.0839, 0.122], ["O", "4f", 0.449, 0.5503, 0.3052]], "relaxed_in": "r²SCAN", "starting_structure": "a measured one from the Crystallography Open Database", "slab": {"atoms": 156, "thickness_A": 21.0, "surface_cell": {"a": 9.71, "b": 11.05, "gamma": 90.0}}}, "ground_state": {"method": "r²SCAN", "program": "dft", "energy_above_hull_meV_per_atom": 0, "magnetic_order": "none"}, "notes_on_the_results": {"notes": ["The gap is wider than any in our tests, so the band edges may be off by more than in those."]}, "run_times": {"this_property": ["The learned potential PET-OMat, first guess at the structure, which DFT may not use (52 atoms): 16 s on 4 vCPUs (AMD EPYC).", "The learned potential PET-OMat, screening and relaxations of candidate slabs, 4 runs: from 4.7 min (at most 128 atoms, 1 face) to 31 min (at most 200 atoms, 6 faces) on 16 vCPUs, summing to 62 min.", "r²SCAN relaxation in a fixed cell, 10 runs (cell with vacuum): from 25 s (52 atoms, 6 k-points, 6 steps) to 2.0 min (156 atoms, 4 k-points, 10 steps) on 16 vCPUs (AMD EPYC), summing to 12 min.", "r²SCAN single point, 16 runs: from 13 s (52 atoms, 24 k-points) to 82 s (156 atoms, 6 k-points, cell with vacuum) on 16 vCPUs, summing to 9.2 min.", "r²SCAN single point, 2 runs (52 atoms, 4 k-points, cell with vacuum): 31 to 32 s each on 4 vCPUs (AMD EPYC).", "r²SCAN single point with band energies, 6 runs: from 9 s (52 atoms, 12 k-points, bands at 1 k-point) to 2.5 min (156 atoms, 6 k-points, bands at 12 k-points, cell with vacuum) on 16 vCPUs (AMD EPYC), summing to 8.9 min.", "HSE06 single point with band energies (52 atoms, 12 k-points, bands at 1 k-point): 28 s on 32 vCPUs (AMD EPYC).", "HSE06 single point, 5 runs (cell with vacuum): from 56 s (52 atoms, 4 k-points) to 3.2 min (104 atoms, 4 k-points) on 16 vCPUs (AMD EPYC), summing to 8.5 min.", "Together these used 27 vCPU-hours.", "These runs were for 5 cuts of its faces together."]}}